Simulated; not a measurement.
{"formula": "YMg2Ni9", "space_group": "R-3m", "property": "surface energy and work function", "of": {"face": "(0 0 0 1)", "termination": "half a plane of Ni, with Mg at 0.53 Å beneath it as cut"}, "method": {"name": "r²SCAN on a slab", "program": "dft", "known_error": "In our r²SCAN tests on four faces of Fe and Ni, work functions were 0.25 to 1.0 eV too low, and Fe's mean surface energy matched measurement; other magnets' are untested."}, "notes": ["The slab was started in the crystal's magnetic order, and no other was tried at the face.", "The surface stress is rough: in our test on one face of a metal, it went from 0.8 to 1.9 N/m with the mesh and the thickness.", "The moments are sizes, for each element's outermost atoms, however deep those lie. Each is within a sphere whose radius is about 0.4 of its atom's shortest bond, so a change in that bond at the face changes the value by that alone.", "The cut leaves half of one plane on each side, and a face that ends in a whole plane can have very different values.", "The cut breaks 44.9 Mg–Ni (2.82 to 2.83 Å), 15.0 Mg–Mg (2.97 Å) and 15.0 Ni–Ni (2.38 Å) bonds per nm², for the two new faces together.", "The slab is bare and stoichiometric. A learned potential (PET-OMat) chose its cut and starting positions, from which r²SCAN relaxed it. A reconstruction may have been missed, and no other thickness was tried."], "caution": "The crystal's structure or ground state is in some doubt; see the notes after the results.", "structure": {"cell": {"a": 4.809, "c": 23.393}, "sites": [["Y", "3a", 0, 0, 0], ["Mg", "6c", 0, 0, 0.144], ["Ni", "3b", 0, 0, 0.5], ["Ni", "6c", 0, 0, 0.3337], ["Ni", "18h", 0.1654, 0.8346, 0.2492]], "relaxed_in": "r²SCAN", "starting_structure": "a calculated one from the Materials Cloud three-dimensional crystals database, as copied in the data set Massive Atomic Diversity", "slab": {"atoms": 48, "thickness_A": 15.6, "surface_cell": {"a": 4.81, "b": 8.33, "gamma": 90.0}}}, "values": {"surface_energy_J_per_m2": 1.89, "work_function_eV": 3.51, "tensile_surface_stress_averaged_over_directions_N_per_m": 1.2, "outer_atoms_move_out_from_slab_middle_A": {"Ni": -0.09}, "moment_within_spheres_of_topmost_atoms_μB": {"Ni": 0.62}, "their_moment_within_spheres_in_the_crystal_μB": {"Ni": 0.32}}, "ground_state": {"method": "r²SCAN", "program": "dft", "energy_above_hull_meV_per_atom": 0, "magnetic_order": "ferromagnetic"}, "notes_on_the_results": {"notes": ["Another cut of this face gives 1.9 J/m², as the mean of its two sides.", "The remaining notes are on the crystal's structure and ground state.", "DFT often gives a metal weak moments that the real one lacks, so this one's may not be real."]}, "run_times": {"this_property": ["The learned potential PET-OMat, first guess at the structure, which DFT may not use (12 atoms): 13 s on 4 vCPUs (AMD EPYC).", "The learned potential PET-OMat, screening and relaxations of candidate slabs, 3 runs (at most 96 atoms): from 52 s (1 face) to 3.0 min (12 faces) on 16 vCPUs (AMD EPYC), summing to 6.0 min.", "r²SCAN relaxation in a fixed cell, 5 runs (spin-polarised, cell with vacuum): from 58 s (24 atoms, 64 k-points, 4 steps) to 5.5 min (72 atoms, 24 k-points, 5 steps) on 16 vCPUs, summing to 14 min.", "r²SCAN single point, 10 runs (spin-polarised): from 56 s (24 atoms, 144 k-points, cell with vacuum) to 11 min (72 atoms, 48 k-points, cell with vacuum) on 16 vCPUs (Intel Xeon), summing to 44 min.", "Together these used 17 vCPU-hours.", "These runs were for 5 cuts of its faces together."]}}